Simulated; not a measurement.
{"formula": "C14H10O10", "space_group": "P-1", "property": "spin–orbit splittings at the band edges", "method": {"name": "r²SCAN with spin–orbit coupling", "program": "dft", "known_error": "In our tests on 11 semiconductors with no atom heavier than tellurium, r²SCAN's split-off energies were typically 5% under the measured ones (in Carrier and Wei, arXiv:cond-mat/0403409), while its gaps are usually too narrow, and its spin splittings have had only one test against measurement (Sakano et al., arXiv:1205.3005)."}, "notes": ["The bands, and so the gap, were made self-consistent with spin–orbit coupling, with no atom moved.", "The crystal has an inversion, which with time reversal keeps every level twofold, so no band's spins are split.", "Coordinates of k are in the reciprocal axes of the conventional cell.", "The remaining notes are on the crystal's structure and ground state.", "In a crystal of molecules, the gap in r²SCAN+rVV10 was typically 35 to 45% narrower than by G₀W₀ in our tests."], "values": {"r²SCAN_gap_without_the_coupling_eV": 2.15, "r²SCAN_gap_with_the_coupling_eV": 2.15, "valence_top_at": "near k = (0.33, 0.04, −0.37)", "conduction_bottom_at": "zone-boundary point k = (0.5, 0, 0)", "valence_spin_splitting_meV": 0, "valence_spin_splitting_coefficient_α_eV_Å": 0, "conduction_spin_splitting_meV": 0, "conduction_spin_splitting_coefficient_α_eV_Å": 0}, "structure": {"cell": {"a": 4.589, "b": 7.518, "c": 9.138, "alpha": 101.46, "beta": 96.13, "gamma": 103.98}, "sites": [["C", "2i", 0.0451, 0.4734, 0.2847], ["C", "2i", 0.0592, 0.362, 0.7028], ["C", "2i", 0.0679, 0.6785, 0.8391], ["C", "2i", 0.2814, 0.3567, 0.8163], ["C", "2i", 0.286, 0.6683, 0.9537], ["C", "2i", 0.3923, 0.5071, 0.9417], ["C", "2i", 0.3948, 0.817, 0.0894], ["H", "2i", 0.0164, 0.1974, 0.1509], ["H", "2i", 0.2307, 0.7716, 0.4798], ["H", "2i", 0.2663, 0.1025, 0.4451], ["H", "2i", 0.3251, 0.3638, 0.3899], ["H", "2i", 0.4002, 0.0858, 0.2951], ["O", "2i", 0.0544, 0.7867, 0.4147], ["O", "2i", 0.2602, 0.4823, 0.3985], ["O", "2i", 0.305, 0.9585, 0.1187], ["O", "2i", 0.3875, 0.1996, 0.8024], ["O", "2i", 0.4242, 0.1682, 0.3974]], "relaxed_in": "r²SCAN+rVV10", "starting_structure": "a measured one from the Crystallography Open Database"}, "ground_state": {"method": "r²SCAN+rVV10", "program": "dft", "energy_above_hull_meV_per_atom": 151, "magnetic_order": "none"}, "notes_on_the_results": {"notes": ["Without the coupling, neither edge is a threefold level that lies clear of the other bands, so no split-off energy is given."]}, "run_times": {"this_property": ["r²SCAN single point, 2 runs (34 atoms): 5 s (36 k-points) and 7 s (160 k-points) on 16 vCPUs.", "r²SCAN single point with band energies, 2 runs (34 atoms, 36 k-points): 9 s (bands at 38 k-points) and 14 s (bands at 134 k-points) on 16 vCPUs (Intel Xeon).", "r²SCAN+SOC single point with band energies (34 atoms, 36 k-points, with a search for the band edges over many further k-points): 16 s on 16 vCPUs (Intel Xeon).", "Together these used 14 vCPU-minutes."]}}